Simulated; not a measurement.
{"formula": "HfZr2Se6", "space_group": "P-3m1", "property": "large polarons", "method": {"name": "r²SCAN+rVV10, by Fröhlich's model and Feynman's solution of it, from the band masses, the Born charges and the vibrations at Γ, with the response to a field in r²SCAN", "program": "dft", "known_error": "In our tests on six simple semiconductors and halides, the electrons' coupling lay within 20% of the value that follows from measurements in five (listed by Devreese, arXiv:cond-mat/0004497) and was half of it in CuCl (whose measured phonon we took from memory), and holes, edges of d or f bands and compounds of Pb, Bi or Po weren't tested."}, "notes": ["Spin–orbit coupling is left out. Where an edge is made of the levels of Hf or Se, other than s levels, it can change that carrier's mass severalfold, and the other values change with the mass.", "Masses are in electron masses, at the polar phonons' energy from each band edge, and α is the Fröhlich coupling. The model leaves out short-range forces, which can trap a carrier whatever its α.", "Here k is in the reciprocal vectors of the cell that is given.", "The remaining notes are on the crystal's structure and ground state.", "With spin–orbit coupling a gap in r²SCAN+rVV10 is usually too narrow, so it needn't be nearer the real one than the gap without."], "caution": "Some of these results are doubtful; see the notes after them.", "structure": {"cell": {"a": 3.776, "c": 18.574}, "sites": [["Hf", "1a", 0, 0, 0], ["Zr", "2c", 0, 0, 0.3333], ["Se", "2d", "1/3", "2/3", 0.0834], ["Se", "2d", "1/3", "2/3", 0.418], ["Se", "2d", "1/3", "2/3", 0.7515]], "relaxed_in": "r²SCAN+rVV10", "starting_structure": "a calculated one, made by putting other elements into a structure from the Materials Project or the Crystallography Open Database and relaxing it with the learned potential PET-OMat"}, "values": {"electron_frohlich_coupling": 1.26, "electron_polaron_binding_meV": 33, "electron_polaron_mass_m_e": 0.74, "hole_frohlich_coupling": 1.48, "hole_polaron_binding_meV": 41, "hole_polaron_mass_m_e": 0.87, "mean_longitudinal_polar_phonon_meV": 26}, "ground_state": {"method": "r²SCAN+rVV10", "program": "dft", "energy_above_hull_meV_per_atom": 1, "magnetic_order": "none"}, "notes_on_the_results": {"notes": ["ε∞ is 10.28 and ε₀ is 36.2, and 1/ε∞ − 1/ε₀, as a mean over directions, is 0.0658. The longitudinal polar modes that screen most lie between 21 and 29 meV.", "Electrons, at L: the conductivity mass is 0.55, and α uses ⟨√m⟩² = 0.69. Summed over the polar modes, α is 1.26, and with a mean phonon of 26 meV the length √(ħ/2mω) is 14.7 Å. The polaron is bound by 32.8 meV, and its mass is 0.74. With the band's anisotropy, the coupling adds to the polaron's mass, to first order, as α = 1.69 would in a round band. By direction and band, the masses run from about 0.24 to 2.8 or more, so one mass stands for them only roughly.", "Holes, at a point near k = (0.03, 0.03, 0): the conductivity mass is 0.54, and α uses ⟨√m⟩² = 1.0. Summed over the polar modes, α is 1.48, and with a mean phonon of 27 meV the length √(ħ/2mω) is 11.7 Å. The polaron is bound by 40.7 meV, and its mass is 0.87. With the band's anisotropy, the coupling adds to the polaron's mass, to first order, as α = 2.56 would in a round band. By direction and band, the masses run from about 0.19 to 4.8 or more, so one mass stands for them only roughly.", "Each band within 0.12 eV of an edge is calculated out to 0.4 Å⁻¹ from it, and interpolated smoothly between the calculated directions. The conductivity mass is from the carriers' mean squared speed in those bands, by Boltzmann's weights. Their kT is set to two fifths of the phonons' energy, so that a parabolic band's current would be carried at that energy.", "For the coupling and the range of masses, a band is taken as a parabola in each direction, which understates α and the polaron's mass where it flattens further out. Where it doesn't reach the phonons' energy, the parabola is fitted where it comes nearest to that, and is rough. In the coupling, a split-off band counts by its Boltzmann factor at 300 K, or is left out if it's over 0.04 eV away and flat in some direction. A polaron's mass is the conductivity mass times the factor that Feynman's whole solution gives for the ellipsoid that best fits its band.", "The lowest vibration at Γ, at 19 cm⁻¹, is too near zero to tell whether the crystal would distort.", "With so narrow a calculated gap, ε∞ and a light band's mass can be far off, and the polarons' values with them.", "The remaining notes are on the crystal's structure and ground state.", "The crystal's relaxation moved far from the starting structure.", "At its size, the gap in r²SCAN+rVV10 is typically 20 to 40% too narrow, by our tests, and can be under half the real one."]}, "run_times": {"this_property": ["r²SCAN+rVV10 finite-difference Γ-point phonons with their ground state (9 atoms, 144 k-points): 50 s on 16 vCPUs (AMD EPYC).", "r²SCAN DFPT permittivity and Born charges with their ground state (9 atoms, 144 k-points, 576-point k-mesh for the density and further k-points of its own for the field's response): 5.0 min on 4 vCPUs (Intel Xeon Platinum 8488C).", "r²SCAN+rVV10 single point with band energies, 2 runs (9 atoms, 144 k-points): 10 s (bands at 98 k-points) and 14 s (bands at 197 k-points) on 16 vCPUs (AMD EPYC).", "r²SCAN+rVV10 single point with band energies (9 atoms, 144 k-points, bands at 1 k-point): 9 s on 4 vCPUs (AMD EPYC).", "r²SCAN+rVV10 single point with band energies (9 atoms, 144 k-points, bands at 197 k-points): 62 s on 4 vCPUs (Intel Xeon).", "Together these used 45 vCPU-minutes."]}}